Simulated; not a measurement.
{"property": "binding energies and charge levels of a defect pair", "host": "monoclinic ZrO₂", "formula": "ZrO2", "space_group": "P2_1/c", "defect": "Cl on a site of O next to Nb on a site of Zr", "symbol": "Cl_O–Nb_Zr", "method": "The defects' values and the gaps are calculated by DFT, and not measured. The main ones are the hybrid HSE06's, with PBE0's and r²SCAN's beside them where those were obtained. The program is the DFT code, a plane-wave PAW code, at 420 eV, with one mean-value k-point in each supercell. In every functional the cell is held at r²SCAN's lattice, and the host's sites and the distances between them are r²SCAN's. At each charge r²SCAN relaxed many starts in the small cell (sites, bonds made or broken, spins and random moves), and the best of those in the main cell. HSE06 then relaxed the best few at the charges that might be stable, with further starts where a carrier might settle on one atom. PBE0, whose gap is wider, relaxed HSE06's lowest states again. Charged cells have Kumagai and Oba's correction (Phys. Rev. B 89, 195205), by our own code, with the static permittivity. Band edges are the perfect crystal's in the same functional, a hybrid's from a coarse mesh plus r²SCAN's change to a fine one, and they aren't shifted to the measured gap. As a check of the size, r²SCAN's lowest structures were relaxed again in the large cell. There is no spin–orbit coupling, dispersion term or vibrational energy. Each run's spin is collinear and fixed. Open shells with no net spin were tried only on dangling bonds in a covalent crystal, or where some moments had turned over by themselves. Holes on separate anions were mostly tried only with parallel spins, so their net spin is undecided.", "known_error": "Against 60 measured levels of pairs, most of them in Si and none a deep one in an oxide, this method's HSE06 missed by 0.09 eV on average and by at most 0.42, so close levels or spins may be in the wrong order, and 14 of the 60 came out metastable or at or beyond a band's edge. Against 18 measured binding energies HSE06 missed by 0.21 eV on average and by at most 0.74, nearly always binding too strongly. Other functionals' values weren't checked against measurements. Levels in wide-gap oxides and nitrides are probably less sure, since they move with the share of exact exchange. The large cell moved about 95% of r²SCAN's levels and bindings by 0.09 eV or less, though it tends to move a layered host's further. Searching 61 defects again, with three times the random moves, found a lower state in HSE06 for 5 of them, by 0.2 to 0.5 eV, and at 7 of 183 stable charges.", "definitions": "The two parts are nearest neighbours of their kinds of site, and an interstitial lies beside its partner or on an atom beside it. A binding energy is the separate parts' energy less the pair's, so it's positive where they attract. At a fixed charge the parts share it in the cheapest way that their counted states allow, which may leave a hole (h⁺) or an electron (e⁻) to the crystal. At a given Fermi level each has its own stable charge, and electrons come and go at that level. A neutral defect is the lowest of its neutral state and its charged ones with their carriers given to the crystal, at the band's edge or self-trapped. Each charge has the lowest sites, shape and spin that were found for it, so a level may join states on unlike sites. Levels are thermodynamic. Stable charges, structures and unlabelled values are HSE06's. A level at or just beyond an edge is of a localised state, and may lie inside the real gap, above all where HSE06's is too narrow. Another functional's values are for the same charges, from its own valence band, and may lie outside its own gap. They're left out where no such state was obtained in it, or its lowest isn't counted. A state isn't counted if a carrier has over 30% of its weight spread on the far half of the atoms, so shallow, hydrogen-like levels are missing, and such a donor or acceptor shows as charged across the gap. Nor is one in which the host breaks down at an extreme charge, by joining its anions with more holes than the parts bring or by further atoms leaving their sites, though most that have a milder charge's shape do count, as do most pairs with v_O at +2. Such states weren't searched in full. A state's energy is its cell's less the perfect cell's, with its electrons exchanged at the valence band's top and no reservoir for its atoms. Its nearest atoms are in Å from its middle. An atom's moment is the spin in its share of the cell, which can be a neighbour's dangling bond's. A small v is a vacancy.", "notes_with_values_in_HSE06_unless_they_name_another_method": ["Some of these results are doubtful; see the notes after them."], "band_gap_eV": {"HSE06": 5.21, "PBE0": 5.97, "r2SCAN": 4.16}, "binding_energies": {"at_fixed_charge": [{"reaction": "Cl_O(+3) + Nb_Zr(+1) → Cl_O–Nb_Zr(+4)", "doubt": "Undecided, since in HSE06 it would move by -0.5 eV with the rearranged states that aren't counted.", "binding_eV": {"HSE06": -0.45, "PBE0": -0.46, "r2SCAN": -0.47, "r2SCAN_in_the_large_cell": -0.52}}, {"reaction": "Cl_O(+1) + Nb_Zr(+1) → Cl_O–Nb_Zr(+2)", "binding_eV": {"HSE06": -0.16, "PBE0": -0.17, "r2SCAN": -0.21, "r2SCAN_in_the_large_cell": -0.21}}, {"reaction": "Cl_O(+1) + Nb_Zr(0) → Cl_O–Nb_Zr(+1)", "binding_eV": {"HSE06": 0.23, "PBE0": 0.23, "r2SCAN": 0.22, "r2SCAN_in_the_large_cell": 0.22}}, {"reaction": "Cl_O(+1) + Nb_Zr(-1) → Cl_O–Nb_Zr(0)", "binding_eV": {"HSE06": 0.73, "PBE0": 0.73, "r2SCAN": 0.72, "r2SCAN_in_the_large_cell": 0.72}}, {"reaction": "Cl_O(0) + Nb_Zr(-1) → Cl_O–Nb_Zr(-1)", "binding_eV": {"HSE06": 0.58, "PBE0": 0.58, "r2SCAN": 0.6, "r2SCAN_in_the_large_cell": 0.58}}, {"reaction": "Cl_O(-1) + Nb_Zr(-1) → Cl_O–Nb_Zr(-2)", "binding_eV": {"HSE06": 0.61, "PBE0": 0.62, "r2SCAN": 0.45, "r2SCAN_in_the_large_cell": 0.41}}], "by_fermi_level_in_HSE06": [{"fermi_level": "the host's own trapped hole's", "reaction": "Cl_O(+3) + Nb_Zr(+1) → Cl_O–Nb_Zr(+4)", "doubt": "Undecided, since in HSE06 it would move by -1.1 eV with the rearranged states that aren't counted.", "binding_eV": {"HSE06": -0.45}}, {"fermi_level": "mid-gap", "reaction": "Cl_O(+1) + Nb_Zr(+1) → Cl_O–Nb_Zr(+2)", "binding_eV": {"HSE06": -0.16}}, {"fermi_level": "the conduction band's bottom", "reaction": "Cl_O(-1) + Nb_Zr(-1) → Cl_O–Nb_Zr(-2)", "binding_eV": {"HSE06": 0.61}}], "between_neutral_defects_in_HSE06": {"binding_eV": {"HSE06": 1.15}, "with_their_carriers_in_the_crystal": []}}, "stable_charges_in_HSE06": [4, 2, 1, 0, -1, -2], "charge_transition_levels": [{"transition": "(+4/+2)", "above_valence_band_eV": {"HSE06": 0.41, "PBE0": 0.79, "r2SCAN": -0.31, "r2SCAN_in_the_large_cell": -0.33}, "below_conduction_band_in_HSE06_eV": 4.8}, {"transition": "(+2/+1)", "above_valence_band_eV": {"HSE06": 3.4, "PBE0": 3.77, "r2SCAN": 2.79, "r2SCAN_in_the_large_cell": 2.79}, "below_conduction_band_in_HSE06_eV": 1.81}, {"transition": "(+1/0)", "above_valence_band_eV": {"HSE06": 3.93, "PBE0": 4.32, "r2SCAN": 3.23, "r2SCAN_in_the_large_cell": 3.22}, "below_conduction_band_in_HSE06_eV": 1.28}, {"transition": "(0/-1)", "above_valence_band_eV": {"HSE06": 5.0, "PBE0": 5.41, "r2SCAN": 4.17, "r2SCAN_in_the_large_cell": 4.19}, "below_conduction_band_in_HSE06_eV": 0.21}, {"transition": "(-1/-2)", "above_valence_band_eV": {"HSE06": 5.08, "PBE0": 5.48, "r2SCAN": 4.37, "r2SCAN_in_the_large_cell": 4.38}, "below_conduction_band_in_HSE06_eV": 0.13}], "levels_of_metastable_charges_between": [{"transition": "(+4/+3)", "above_valence_band_eV": {"HSE06": 0.67, "r2SCAN": -0.22}, "below_conduction_band_in_HSE06_eV": 4.54}, {"transition": "(+3/+2)", "above_valence_band_eV": {"HSE06": 0.16, "r2SCAN": -0.4}, "below_conduction_band_in_HSE06_eV": 5.05}], "parts_alone": {"Cl_O": {"stable_charges_in_HSE06": [3, 1, 0, -1], "charge_transition_levels": [{"transition": "(+3/+1)", "above_valence_band_eV": {"HSE06": 0.55, "PBE0": 0.93, "r2SCAN": -0.18, "r2SCAN_in_the_large_cell": -0.17}, "below_conduction_band_in_HSE06_eV": 4.65}, {"transition": "(+1/0)", "above_valence_band_eV": {"HSE06": 4.86, "PBE0": 5.26, "r2SCAN": 4.05, "r2SCAN_in_the_large_cell": 4.04}, "below_conduction_band_in_HSE06_eV": 0.35}, {"transition": "(0/-1)", "above_valence_band_eV": {"HSE06": 5.1, "PBE0": 5.52, "r2SCAN": 4.22, "r2SCAN_in_the_large_cell": 4.22}, "below_conduction_band_in_HSE06_eV": 0.11}], "levels_of_metastable_charges_between": [{"transition": "(+3/+2)", "above_valence_band_eV": {"HSE06": 0.73, "PBE0": 1.1, "r2SCAN": -0.15, "r2SCAN_in_the_large_cell": -0.14}, "below_conduction_band_in_HSE06_eV": 4.48}, {"transition": "(+2/+1)", "above_valence_band_eV": {"HSE06": 0.37, "PBE0": 0.75, "r2SCAN": -0.22, "r2SCAN_in_the_large_cell": -0.21}, "below_conduction_band_in_HSE06_eV": 4.83}]}, "Nb_Zr": {"stable_charges_in_HSE06": [1, 0, -1], "charge_transition_levels": [{"transition": "(+1/0)", "above_valence_band_eV": {"HSE06": 3.79, "PBE0": 4.17, "r2SCAN": 3.23, "r2SCAN_in_the_large_cell": 3.22}, "below_conduction_band_in_HSE06_eV": 1.42}, {"transition": "(0/-1)", "above_valence_band_eV": {"HSE06": 4.43, "PBE0": 4.82, "r2SCAN": 3.72, "r2SCAN_in_the_large_cell": 3.72}, "below_conduction_band_in_HSE06_eV": 0.77}]}}, "states": [{"method": "HSE06", "charge": 4, "stable_for_fermi_levels_eV": [0.0, 0.41], "net_spin_μB": 0, "structure": "One Cl lies between the sites, with 1 O at 1.68 Å and 3 Zr at 2.56 to 2.66 Å. One Nb lies on a 7-fold site of Zr, with 6 O at 1.89 to 2.20 Å. A 3-fold site of O is empty, 1.56 Å from the Cl and 2.31 Å from the Nb. Those two atoms are 3.60 Å apart.", "energy_eV": {"HSE06": -884.128}, "of_which_Kumagai_Oba_correction_eV": 1.471, "nearest_atoms": ["Cl -0.18 0.07 -1.67", "Nb 0.49 0.32 1.86", "O 0.05 -1.20 -2.75", "O -1.11 1.15 1.28", "O 1.09 1.68 3.10", "O -0.67 -1.15 2.36", "O 1.64 -0.85 0.73", "O 1.58 -0.76 3.37", "O 1.49 1.75 0.51", "O -0.88 2.18 -1.13", "Zr 1.02 -2.18 -0.92", "Zr -2.34 0.76 -0.47", "Zr 1.46 0.40 -3.67", "O -0.34 1.45 -3.90", "O -0.85 -2.90 -1.14", "O -2.79 -0.79 -1.86", "O 2.43 -0.83 -1.91", "O 2.05 1.80 -2.15", "O -3.12 -0.81 0.76"], "next_state_found": {"method": "HSE06", "higher_by_eV": {"HSE06": 0.03}, "net_spin_μB": 0, "structure": "One Cl lies between the sites, with 2 O at 1.70 to 2.16 Å and 3 Zr at 2.47 to 2.94 Å. One Nb lies on a 7-fold site of Zr, with 6 O at 1.91 to 2.27 Å. A 3-fold site of O is empty, 1.62 Å from the Cl and 2.30 Å from the Nb. Those two atoms are 3.50 Å apart."}}, {"method": "HSE06", "charge": 3, "stable_for_fermi_levels_eV": null, "net_spin_μB": 1, "structure": "One Cl lies 0.96 Å from a 3-fold site of O, with 8 O at 2.37 to 2.95 Å, 1 Nb at 2.42 Å and 3 Zr at 2.51 to 2.94 Å. One Nb lies 0.37 Å from a 7-fold site of Zr, with 6 O at 1.88 to 2.30 Å and 1 Cl at 2.42 Å. Those two atoms are 2.42 Å apart. Its largest moments, in μB, are 0.73 on O and 0.17 on Cl.", "energy_eV": {"HSE06": -883.461}, "of_which_Kumagai_Oba_correction_eV": 0.889}, {"method": "HSE06", "charge": 2, "stable_for_fermi_levels_eV": [0.41, 3.4], "net_spin_μB": 0, "structure": "One Cl lies 0.45 Å from a 3-fold site of O, with 1 Nb at 2.39 Å, 2 Zr at 2.44 to 2.55 Å and 8 O at 2.63 to 3.10 Å. One Nb lies 0.38 Å from a 7-fold site of Zr, with 6 O at 1.92 to 2.18 Å and 1 Cl at 2.39 Å. Those two atoms are 2.39 Å apart.", "energy_eV": {"HSE06": -883.304}, "of_which_Kumagai_Oba_correction_eV": 0.446, "nearest_atoms": ["Cl 1.06 0.54 -0.03", "Nb -1.06 -0.54 0.03", "O -2.41 -1.50 1.01", "O 0.22 -1.89 -0.57", "O -1.45 0.96 -1.27", "O -1.98 -1.44 -1.55", "O -0.08 -0.99 1.86", "O -1.81 1.10 1.25", "Zr 2.36 2.55 -0.50", "Zr 1.77 0.05 2.37", "O 3.23 1.27 1.30", "O 1.54 1.79 -2.42", "O 2.82 -1.47 1.08", "O 0.51 3.38 -0.68"], "next_state_found": {"method": "HSE06", "higher_by_eV": {"HSE06": 0.05}, "net_spin_μB": 0, "structure": "One Cl lies 0.64 Å from a 3-fold site of O, with 1 Nb at 2.40 Å, 2 Zr at 2.45 to 2.62 Å and 9 O at 2.59 to 3.08 Å. One Nb lies 0.35 Å from a 7-fold site of Zr, with 6 O at 1.89 to 2.26 Å and 1 Cl at 2.40 Å. Those two atoms are 2.40 Å apart."}}, {"method": "HSE06", "charge": 1, "stable_for_fermi_levels_eV": [3.4, 3.93], "net_spin_μB": 1, "structure": "One Cl lies 0.65 Å from a 3-fold site of O, with 1 Nb at 2.38 Å, 2 Zr at 2.45 to 2.62 Å and 9 O at 2.63 to 3.10 Å. One Nb lies 0.33 Å from a 7-fold site of Zr, with 6 O at 2.03 to 2.20 Å and 1 Cl at 2.38 Å. Those two atoms are 2.38 Å apart. Its largest moments, in μB, are 0.73 on Nb.", "energy_eV": {"HSE06": -879.906}, "of_which_Kumagai_Oba_correction_eV": 0.146, "nearest_atoms": ["Cl 1.09 0.46 -0.13", "Nb -1.09 -0.46 0.13", "O -2.52 -1.48 1.15", "O -0.12 -0.93 1.91", "O -2.03 -1.37 -1.51", "O 0.21 -1.99 -0.53", "O -1.52 1.08 -1.26", "O -1.92 1.20 1.33", "Zr 2.28 2.57 -0.43", "Zr 1.71 0.09 2.39", "O 3.16 1.31 1.33", "O 1.49 1.86 -2.40", "O 2.78 -1.44 1.13", "O 3.73 1.25 -1.31"], "next_state_found": {"method": "HSE06", "higher_by_eV": {"HSE06": 0.04}, "net_spin_μB": 1, "structure": "One Cl lies 0.54 Å from a 3-fold site of O, with 1 Nb at 2.38 Å, 2 Zr at 2.42 to 2.57 Å and 8 O at 2.62 to 3.01 Å. One Nb lies 0.33 Å from a 7-fold site of Zr, with 6 O at 2.02 to 2.33 Å and 1 Cl at 2.38 Å. Those two atoms are 2.38 Å apart. Its largest moments, in μB, are 0.75 on Nb."}}, {"method": "HSE06", "charge": 0, "stable_for_fermi_levels_eV": [3.93, 5.0], "net_spin_μB": 2, "structure": "One Cl lies 0.66 Å from a 3-fold site of O, with 1 Nb at 2.36 Å, 2 Zr at 2.44 to 2.62 Å and 9 O at 2.65 to 3.09 Å. One Nb lies 0.31 Å from a 7-fold site of Zr, with 6 O at 2.11 to 2.24 Å and 1 Cl at 2.36 Å. Those two atoms are 2.36 Å apart. Its largest moments, in μB, are 1.42 on Nb.", "energy_eV": {"HSE06": -875.975}, "of_which_Kumagai_Oba_correction_eV": 0, "nearest_atoms": ["Cl -1.09 0.44 0.14", "Nb 1.09 -0.44 -0.14", "O 2.57 -1.51 -1.19", "O 0.12 -0.94 -1.99", "O -0.22 -2.03 0.54", "O 2.06 -1.40 1.56", "O 1.53 1.18 1.33", "O 1.95 1.25 -1.33", "Zr -2.26 2.56 0.43", "Zr -1.68 0.07 -2.39", "O -3.15 1.31 -1.33", "O -1.48 1.86 2.41", "O -2.77 -1.45 -1.13", "O -3.72 1.24 1.32"], "next_state_found": {"method": "HSE06", "higher_by_eV": {"HSE06": 0.11}, "net_spin_μB": 2, "structure": "One Cl lies 0.43 Å from a 3-fold site of O, with 1 Nb at 2.35 Å, 2 Zr at 2.41 to 2.53 Å and 8 O at 2.66 to 3.11 Å. One Nb lies 0.35 Å from a 7-fold site of Zr, with 6 O at 2.10 to 2.45 Å and 1 Cl at 2.35 Å. Those two atoms are 2.35 Å apart. Its largest moments, in μB, are 1.43 on Nb."}}, {"method": "HSE06", "charge": -1, "stable_for_fermi_levels_eV": [5.0, 5.08], "net_spin_μB": 1, "structure": "One Cl lies 0.62 Å from a 3-fold site of O, with 1 Nb at 2.39 Å, 2 Zr at 2.45 to 2.61 Å and 8 O at 2.64 to 3.06 Å. One Nb lies 0.42 Å from a 7-fold site of Zr, with 6 O at 2.12 to 2.34 Å and 1 Cl at 2.39 Å. Those two atoms are 2.39 Å apart. Its largest moments, in μB, are 0.84 on Nb.", "energy_eV": {"HSE06": -870.974}, "of_which_Kumagai_Oba_correction_eV": 0.004, "nearest_atoms": ["Cl -1.08 0.49 0.15", "Nb 1.08 -0.49 -0.15", "O 0.07 -0.94 -1.96", "O 2.66 -1.50 -1.27", "O -0.33 -2.00 0.61", "O 1.99 -1.37 1.65", "O 1.85 1.32 -1.28", "O 1.47 1.23 1.38", "Zr -2.32 2.58 0.46", "Zr -1.74 0.11 -2.34", "O -3.21 1.34 -1.28", "O -1.54 1.89 2.44", "O -2.84 -1.41 -1.08"], "next_state_found": {"method": "HSE06", "higher_by_eV": {"HSE06": 0.09}, "net_spin_μB": 1, "structure": "One Cl lies 0.47 Å from a 3-fold site of O, with 1 Nb at 2.36 Å, 2 Zr at 2.43 to 2.54 Å and 8 O at 2.68 to 3.12 Å. One Nb lies 0.32 Å from a 7-fold site of Zr, with 6 O at 2.10 to 2.43 Å and 1 Cl at 2.36 Å. Those two atoms are 2.36 Å apart. Its largest moments, in μB, are 1.44 on Nb and -0.36 on Zr. With opposed moments it may be a broken-symmetry stand-in, in which case the true spin state and the gaps to other spins may differ."}}, {"method": "HSE06", "charge": -2, "stable_for_fermi_levels_eV": [5.08, 5.21], "net_spin_μB": 0, "structure": "One Cl lies 0.55 Å from a 3-fold site of O, with 2 Zr at 2.45 to 2.64 Å, 1 Nb at 2.46 Å and 8 O at 2.68 to 3.15 Å. One Nb lies 0.69 Å from a 7-fold site of Zr, with 5 O at 2.03 to 2.27 Å, 1 Cl at 2.46 Å and 1 Zr at 2.71 Å. Those two atoms are 2.46 Å apart.", "energy_eV": {"HSE06": -865.898}, "of_which_Kumagai_Oba_correction_eV": 0.153, "nearest_atoms": ["Cl 1.01 0.63 -0.30", "Nb -1.01 -0.63 0.30", "O 0.25 -0.92 1.86", "O 0.39 -1.94 -0.74", "O -1.80 1.28 1.08", "O -2.87 -1.54 1.09", "O -1.88 -1.22 -1.71", "Zr 2.35 2.65 -0.65", "Zr 1.87 0.22 2.16", "Zr -1.19 -2.30 2.42", "O 1.58 1.98 -2.63", "O 3.29 1.44 1.07", "O -1.46 1.46 -1.68", "O 2.92 -1.31 0.88", "Zr -2.92 -2.78 -0.52", "O 0.53 3.54 -0.85"], "next_state_found": {"method": "HSE06", "higher_by_eV": {"HSE06": 0.38}, "net_spin_μB": 0, "structure": "One Cl lies 0.60 Å from a 3-fold site of O, with 1 Nb at 2.40 Å, 2 Zr at 2.46 to 2.59 Å and 8 O at 2.63 to 3.10 Å. One Nb lies 0.45 Å from a 7-fold site of Zr, with 6 O at 2.20 to 2.29 Å and 1 Cl at 2.40 Å. Those two atoms are 2.40 Å apart."}}, {"method": "HSE06", "charge": -3, "stable_for_fermi_levels_eV": null, "net_spin_μB": 1, "structure": "One Cl lies 0.42 Å from a 3-fold site of O, with 1 Nb at 2.44 Å, 2 Zr at 2.45 to 2.55 Å and 8 O at 2.67 to 3.14 Å. One Nb lies 0.53 Å from a 7-fold site of Zr, with 6 O at 2.06 to 2.46 Å, 1 Cl at 2.44 Å and 1 Zr at 2.79 Å. Those two atoms are 2.44 Å apart. Its largest moments, in μB, are 0.36 on Zr.", "energy_eV": {"HSE06": -860.28}, "of_which_Kumagai_Oba_correction_eV": 0.38}, {"method": "HSE06", "charge": -4, "stable_for_fermi_levels_eV": null, "net_spin_μB": 0, "structure": "One Cl lies 0.44 Å from a 3-fold site of O, with 1 Nb at 2.45 Å, 2 Zr at 2.47 to 2.55 Å and 8 O at 2.68 to 3.13 Å. One Nb lies 0.52 Å from a 7-fold site of Zr, with 6 O at 2.06 to 2.45 Å, 1 Cl at 2.45 Å and 1 Zr at 2.78 Å. Those two atoms are 2.45 Å apart.", "energy_eV": {"HSE06": -854.792}, "of_which_Kumagai_Oba_correction_eV": 0.759}], "search": {"charges_tried": [-6, -5, -4, -3, -2, -1, 0, 1, 2, 3, 4, 5, 6, 7, 8], "r2SCAN_relaxations_in_the_small_cell": 897, "r2SCAN_relaxations_in_the_main_cell": 84, "HSE06_relaxations": 37}, "host_crystal": {"lattice": "relaxed in r²SCAN", "primitive_cell_Å": ["5.1540 0.0000 -0.0098", "0.0000 5.2256 0.0000", "-0.8618 0.0000 5.2606"], "atoms_Å": ["Zr 0.9036 0.2201 1.5249", "Zr 3.3885 5.0055 3.7259", "Zr 3.8195 2.8328 1.0956", "Zr 0.4727 2.3927 4.1552", "O -0.1904 3.8812 2.7459", "O 4.4826 1.3444 2.5049", "O 4.0516 1.2684 5.1352", "O 0.2405 3.9572 0.1156", "O 1.6574 0.8734 3.4432", "O 2.6348 4.3522 1.8076", "O 2.2039 3.4861 4.4379", "O 2.0883 1.7394 0.8129"], "static_permittivity_in_r2SCAN_xx_yy_zz": [22.5, 21.0, 16.8], "supercells": {"small": {"atoms": 72, "nearest_image_Å": 9.6}, "main": {"atoms": 144, "nearest_image_Å": 12.5, "matrix": [[-1, -2, -1], [1, -2, 1], [-2, 1, 1]], "k_point": [0.23, -0.23, 0.208]}, "large": {"atoms": 288, "nearest_image_Å": 16}}}, "notes_on_the_results": {"notes_with_values_in_HSE06_unless_they_name_another_method": ["Cl_O(+3) has a state in which atoms of the host have joined or left their sites, which isn't counted, whether the host or a guest holds the further holes. It would lie under the less positive charges for a Fermi level below 0.82 eV. The state that is given lies 0.54 eV above it.", "Cl_O(+5) has a state in which atoms of the host have joined or left their sites, which isn't counted, whether the host or a guest holds the further holes. It would lie under the less positive charges for a Fermi level below 0.39 eV.", "Nb_Zr(+3) has a state in which atoms of the host have joined or left their sites to take the further holes, which isn't counted. It would lie under the less positive charges for a Fermi level below 0.44 eV.", "In HSE06 the host traps a hole by itself, 0.17 eV from the band's edge, so a further one that a defect holds no more than 0.05 eV deeper isn't counted."]}, "run_times": ["search of many r²SCAN relaxations, four at a time, in the small cell, 19 runs (72 atoms): 724 to 2,215 s each on 16 vCPUs (AMD EPYC, Intel Xeon).", "r²SCAN relaxation, in the main cell, 93 runs: 39 to 504 s each on 8 vCPUs (AMD EPYC, Intel Xeon).", "HSE06 band edges, in the primitive cell (12 atoms): 15 s on 32 vCPUs (AMD EPYC).", "r²SCAN band edges, in the primitive cell, 2 runs (12 atoms): 4 to 33 s each on 32 vCPUs (AMD EPYC).", "HSE06 relaxation, in the main cell, 38 runs: 7 to 32 s each on one H100.", "r²SCAN relaxation, in the large cell, 8 runs: 4 to 10 s each on one H100.", "PBE0 relaxation, in the main cell, 8 runs: 6 to 15 s each on one H100.", "PBE0 band edges, in the primitive cell (12 atoms): 13 s on 32 vCPUs (AMD EPYC)."]}